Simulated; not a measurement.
{"property": "binding of a point defect to a dislocation", "host": "Si", "host_structure": "diamond-cubic", "dislocation": "perfect 60° dislocation", "burgers_vector": "1/2⟨110⟩, 3.85 Å long", "line": "⟨110⟩", "glide_plane": "{111}", "form": "glide set, with a 5/7 ring and its core atoms paired along the line (rings as seen along the line)", "defect": "Mo in place of Si", "series": ["Substitutes for Si, and its vacancy, at the perfect 60° dislocation (glide set) in Si, by defect", "Mo in place of Si at the dislocations of Si, by dislocation", "Substitutional Mo at the perfect 60° dislocation (glide set) in diamond-cubic elements, by host"], "definition": "The defect's energy in the perfect crystal less that at its best place found at the core, each over the same cell without it, so that a positive value means attraction. The defect is defined by the atoms added and removed, and may take any shape. The main value has the Fermi level at the middle of each method's own gap, and on each side the charge that HSE06 makes stable there, among those found. The cores' own bands keep their filling.", "cell": "A periodic cell of 576 atoms, 15.4 Å long along the line, has two straight dislocations of opposite sign. Each lies 18 Å from the nearest other, and the cell was strained to cancel its mean stress, except along the line. They were begun undissociated, and the cell is too small for widely split partials. One dislocation takes the defect.", "method": "Plane-wave PAW DFT in our DFT code, at 0 K, with no vibrations or spin–orbit coupling. Every run has a cutoff of 330 eV (the middle of its fade, and below the program's default for many elements) and Gaussian smearing of 0.01 eV. r²SCAN relaxed the structures, at its own lattice. The values in HSE06 and a dielectric-dependent r²SCAN hybrid (8.5% exact exchange, which is 1/ε∞ in r²SCAN) are single points on those. Each supercell's energy follows our DFT code's search for lower electronic states, magnetic ones included. The reference is a perfect supercell of 576 atoms with the same length along the line. Forces are under 0.02 eV/Å, at the k-point (¼, ¼, ¼). Charged cells have Kumagai and Oba's correction, with r²SCAN's static permittivity (a mean of 11.7), and the two cells are aligned by the potential at the atoms farthest from the cores. A charge counts only where our own test finds its carriers bound to the defect, and not spread through the cell or along a core. A carrier that only a hybrid's own relaxation would trap is missed.", "search": "At the core the learned potential PET-MAD made 79 relaxations, from unlike sites and from random leaps. At each charge of the main search another learned potential relaxed 59 starts. DFT relaxed 13 structures: the lowest of those and some sites picked for their strain or bonding, and at other charges its own lowest and some with a bond opened. The perfect crystal was searched likewise, with 11 in DFT.", "known_errors": "This kind of calculation missed its small check against measurements. In Si, r²SCAN binds neutral O 44% and neutral B 90% more strongly than measured, and neutral Au 53% more weakly, though measurements average over sites. A weaker check of sites, mostly against images of nitride alloys, passed with 9 of 10: in eight cases in GaN, AlN and diamond (four from one experiment) r²SCAN puts the solute on the observed side of the core, as its size alone would, and in GaN it picks the dislocation that gathers more Al, but not the one that gathers more Mg. Binding energies in other hosts, and the charge levels, are unchecked. In 15 repeats, a cell with 1.8 times the atoms changed r²SCAN's binding by 0.025 eV (3%) on average, and by up to 0.08 eV (20%) for a charged dopant in GaAs. In 5, a longer line changed it by 0.016 eV (1%) on average. In 29 random cases, two searches from different seeds, one twice as wide and neither with exchanges of atoms, gave main values within 0.05 eV in 25. For a vacancy and an interstitial in SiC they differed by 0.6 and 0.7 eV (19 and 66%). In 6 cases the energy at some charge differed by over 0.1 eV, so the other charges and the levels are less sure. On 67 bindings in 14 semiconductors, r²SCAN in VASP differed by 0.024 eV (2%) on average, and at most by 0.18 eV (43%), for Cu in InP. That leaves out five in which VASP ended in another spin state, and those in which it gave no value. In 58 tests of r²SCAN, PBEsol and RPBE on small cells, these settings gave forces within 0.5% of those at 600 eV with the default cores.", "doubts": ["Some of these results are doubtful; see the notes after them."], "charge": {"at_the_core": 0, "in_the_perfect_crystal": 0}, "binding_energy_eV": {"r²SCAN": 0.98, "HSE06": 1.04, "dielectric-dependent r²SCAN hybrid": 0.91}, "agreement": "All find attraction. They span 0.13 eV, or 13% of their mean size.", "by_charge": {"+2": {"r²SCAN at the core": "leaves holes in a band", "r²SCAN in the perfect crystal": "9 Si at 2.39–2.85 Å, 0.0 μB, and metastable, as freeing carriers to a band gains 1.03 eV"}, "+1": {"r²SCAN at the core": "7 Si at 2.43–2.72 Å, 1.0 μB", "r²SCAN in the perfect crystal": "9 Si at 2.39–2.87 Å, 1.0 μB, and metastable, as freeing carriers to a band gains 0.83 eV"}, "0": {"r²SCAN at the core": "8 Si at 2.42–3.01 Å, 0.0 μB", "r²SCAN in the perfect crystal": "4 Si at 2.45 Å, 2.0 μB", "binding_eV": {"r²SCAN": 0.98, "HSE06": 1.04}}, "−1": {"r²SCAN at the core": "leaves electrons in a band", "r²SCAN in the perfect crystal": "4 Si at 2.41–2.42 Å, 1.0 μB"}, "−2": {"r²SCAN at the core": "leaves electrons in a band", "r²SCAN in the perfect crystal": "4 Si at 2.38–2.39 Å, 0.0 μB, and metastable, as freeing carriers to a band gains 0.28 eV"}}, "charge_levels": {"about": "Transitions between the charges that count, in eV above the perfect crystal's valence edge, so with no shallow, hydrogen-like ones. HSE06 has only the charges that r²SCAN makes stable, or nearly so, in or near its gap, at the core or in the crystal. The core's are given only within the window in which the clean core stays neutral, as judged by the clean array's bands and by opening a bond to trap two carriers.", "r²SCAN": {"crystal's_gap": 0.77, "in_the_perfect_crystal": "none found", "window": [0.21, 0.34], "at_the_core": {"+1/0": 0.3}, "binding_eV_with_the_Fermi_level_at_the_window's_ends": [1.07, 0.98]}, "HSE06": {"crystal's_gap": 1.15, "in_the_perfect_crystal": {"0/−1": 1.12}, "window": [0.23, 0.73], "at_the_core": {"+1/0": 0.51}, "binding_eV_with_the_Fermi_level_at_the_window's_ends": [1.32, 1.04]}}, "by_place": {"about": "r²SCAN's binding at each unlike place that it relaxed, with the charge 0 there and in the perfect crystal.", "columns": ["x from the core's middle (Å)", "y", "the clean site's volume (% over the crystal's)", "nearest atoms", "binding (eV)"], "rows": [[-1.4, 1.0, 2.6, "8 Si at 2.42–3.01 Å, with 0 μB, for 2 in the crystal", 0.98], [-0.2, -0.1, 1.1, "6 Si at 2.43–2.84 Å, with 0 μB, for 2 in the crystal", 0.73], [-0.5, -3.7, 15.1, "4 Si at 2.46–2.59 Å", 0.52], [-1.1, 3.3, -9.1, "7 Si at 2.45–2.89 Å, with 0 μB, for 2 in the crystal", 0.38], [-9.8, 8.7, 0.2, "4 Si at 2.45 Å", 0.04, "between the dislocations"]]}, "structures_in_r²SCAN": {"about": "Of the main states. Atoms are given in Å from the guest, with z along the line, and at the core y normal to {111}. The crystal's nearest neighbours are 2.36 Å apart. A Löwdin charge depends on its basis, and suits only a comparison of the two places.", "clean_core": {"period_ang": 7.7, "in_7.70_ang_of_line": {"rings_of_3_4_5_or_7_atoms": {"5": 5, "7": 6}, "atoms_without_their_four_usual_neighbours": {}}, "shortest_and_longest_bonds_ang": {"Si–Si": [2.28, 2.54]}, "least_and_greatest_bond_angle_deg": [91, 138]}, "at_the_core": {"ang_from_the_core's_middle": 1.7, "side": "the extra half-plane's (compressed)", "clean_site's_Voronoi_volume_percent_over_the_crystal's": 2.6, "clean_site's_neighbours": {"Si": 4}, "electron's_potential_energy_at_the_clean_site_over_the_far_atoms'_eV": 0.08, "nearest_atoms": "8 Si at 2.42–3.01 Å", "ang_off_its_site": 1.17, "host_atoms_that_moved_over_0.3_bonds": 0, "Lowdin_charge_e": 0.22, "moment_added_to_the_cell_muB": 0.0, "guest's_Hirshfeld_moment_muB": 0.07, "atoms": ["Mo 0.00 0.00 0.00", "Si 0.50 1.40 -1.90", "Si 0.98 -0.56 2.15", "Si -0.69 2.40 0.11", "Si -1.01 -1.72 -1.52", "Si -2.27 -1.11 0.34", "Si 2.48 -0.66 -0.55", "Si 0.41 1.73 2.03", "Si -2.70 1.33 0.16", "Si -1.01 -1.77 2.34", "Si 3.46 1.49 -0.35", "Si 2.54 2.46 1.59", "Si 2.57 2.32 -2.30", "Si -2.23 -0.96 -3.43", "Si -0.46 -4.02 -1.23"]}, "in_the_perfect_crystal": {"nearest_atoms": "4 Si at 2.45 Å", "ang_off_its_site": 0.0, "host_atoms_that_moved_over_0.3_bonds": 0, "Lowdin_charge_e": 0.42, "moment_added_to_the_cell_muB": 2.0, "guest's_Hirshfeld_moment_muB": 1.62, "relaxation_volume_from_the_cell's_pressure_ang3": 5.9, "atoms": ["Mo 0.00 0.00 0.00", "Si 1.16 -0.82 -2.00", "Si 1.16 -0.82 2.00", "Si 0.00 2.45 0.00", "Si -2.31 -0.82 0.00", "Si -0.01 0.00 3.87", "Si -0.01 0.00 -3.87", "Si -1.12 3.16 1.94", "Si 2.24 3.16 0.00", "Si -3.35 0.00 1.94", "Si -1.12 3.16 -1.94", "Si -3.35 0.00 -1.94", "Si 3.36 0.00 1.93", "Si -2.23 -3.17 0.00", "Si 1.12 -3.17 1.93", "Si 3.36 0.00 -1.93", "Si 1.12 -3.17 -1.93"]}}, "notes_on_the_results": {"doubts": ["In r²SCAN the clean cell would itself take up charge at that Fermi level, so the neutral line isn't the true reference there."]}, "run_times": ["r²SCAN relaxation of the host alone in the dipole's cell, with a search for lower electronic states, in our DFT code (576 atoms): 521 s on 32 vCPUs (Intel Xeon).", "a search of a defect's sites and shapes, with the learned potential PET-MAD, 2 runs (576 atoms): 269 to 286 s each on 16 vCPUs (AMD EPYC, Intel Xeon).", "r²SCAN relaxation of the defect in the dipole's cell, with a search for lower electronic states, in our DFT code, 13 runs (576 atoms): 51 to 134 s each on one H100.", "relaxations with a learned potential, and not DFT, 10 runs (576 atoms): 3 to 15 s each on one shared H100.", "r²SCAN relaxation of the host after the guest has left, in the dipole's cell, with a search for lower electronic states, in our DFT code, 2 runs (576 atoms): 29 s each on one H100.", "HSE06 single point of the defect in the dipole's cell, with a search for lower electronic states, in our DFT code, 2 runs (576 atoms): 75 to 298 s each on one H100.", "HSE06 single point of the host alone in the dipole's cell, with a search for lower electronic states, in our DFT code (576 atoms): 46 s on one H200.", "r²SCAN relaxation of carriers that the clean core traps, in the dipole's cell, with a search for lower electronic states, in our DFT code, 2 runs (576 atoms): 480 to 506 s each on 32 vCPUs (AMD EPYC).", "dielectric-dependent r²SCAN hybrid single point of the defect in the dipole's cell, with a search for lower electronic states, in our DFT code (576 atoms): 287 s on one H100.", "dielectric-dependent r²SCAN hybrid single point of the host alone in the dipole's cell, with a search for lower electronic states, in our DFT code (576 atoms): 60 s on one H200.", "r²SCAN relaxation of the host alone in the perfect supercell, with a search for lower electronic states, in our DFT code (576 atoms): 321 s on 32 vCPUs (AMD EPYC).", "r²SCAN relaxation of the defect in the perfect supercell, with a search for lower electronic states, in our DFT code, 11 runs (576 atoms): 45 to 140 s each on one H100.", "HSE06 single point of the defect in the perfect supercell, with a search for lower electronic states, in our DFT code, 3 runs (576 atoms): 148 to 466 s each on one H100.", "HSE06 single point of the host alone in the perfect supercell, with a search for lower electronic states, in our DFT code (576 atoms): 47 s on one H100.", "dielectric-dependent r²SCAN hybrid single point of the defect in the perfect supercell, with a search for lower electronic states, in our DFT code (576 atoms): 80 s on one H100.", "dielectric-dependent r²SCAN hybrid single point of the host alone in the perfect supercell, with a search for lower electronic states, in our DFT code (576 atoms): 56 s on one H200."]}